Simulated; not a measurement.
{"formula": "Y6Bi5Sb", "space_group": "C2/m", "property": "plasma frequency and Fermi velocity", "method": {"name": "r²SCAN+rVV10", "program": "The DFT code and BoltzTraP2 26.3.1", "known_error": "In our tests on 28 metals, its plasma frequencies missed the measured ones by 13% in the median and were mostly too high, most of all in the magnets Fe and FeSn, at 1.7 and 2.6 times the measured."}, "notes": ["BoltzTraP2 interpolated the bands from 165 irreducible k-points. The sums over the Fermi surface are at 300 K, without spin–orbit coupling. The plasma frequency is Drude's, unscreened. All electrons are taken to have one mean free path λ, which isn't calculated. Correlations that make electrons heavier are left out."], "structure": {"cell": {"a": 7.683, "b": 13.305, "c": 7.687, "beta": 109.45}, "sites": [["Y", "4i", 0.253, 0, 0.7489], ["Y", "8j", 0.2476, 0.335, 0.7479], ["Bi", "2a", 0, 0, 0], ["Bi", "4g", 0, 0.3322, 0], ["Bi", "4h", 0, 0.1665, 0.5], ["Sb", "2d", 0, 0.5, 0.5]], "relaxed_in": "r²SCAN+rVV10", "starting_structure": "a calculated one from the Alexandria database"}, "values": {"plasma_frequency_eV": 2.18, "rms_fermi_velocity_1e5_m_per_s": 6.96, "resistivity_times_mean_free_path_1e-16_ohm_m2": 74.0, "lowest_plasma_frequency_eV": 2.17, "highest_plasma_frequency_eV": 2.19, "resistivity_times_mean_free_path_along_best_axis_1e-16_ohm_m2": 72.7, "resistivity_times_mean_free_path_along_worst_axis_1e-16_ohm_m2": 75.3}, "ground_state": {"method": "r²SCAN+rVV10", "program": "dft", "energy_above_hull_meV_per_atom": 0, "magnetic_order": "none"}, "notes_on_the_results": {"notes": ["The plasma frequency is 2.19 eV at 7° from c and 2.17 across that direction, with a root mean square of 2.18. On their own k-mesh, these sums have 0.12 states per eV and atom at the Fermi level.", "The resistivity times λ is 72.7 × 10⁻¹⁶ Ω m² along c, 74.0 normal to the bc plane and 75.3 along b, with a harmonic mean of 74.0.", "The remaining notes are on the crystal's structure and ground state.", "Spin–orbit coupling takes the ground state's density of states at the Fermi level from 0.12 to 0.15 per eV per atom."]}, "run_times": {"this_property": ["r²SCAN+rVV10 single point with band energies, 3 runs (12 atoms, 5×5×5 k-mesh): from 14 s (bands at 68 k-points) to 25 s (bands at 320 k-points) on 16 vCPUs (AMD EPYC), summing to 54 s.", "BoltzTraP2, band interpolation and Boltzmann transport, 2 runs (12 atoms, 6 bands): 4 s (68 irreducible k-points) and 5 s (165 irreducible k-points) on 4 vCPUs (Intel Xeon).", "Together these used 15 vCPU-minutes."]}}